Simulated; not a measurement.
{"formula": "C5H5NO3SZn", "space_group": "P2_1/c", "property": "refractive index and optical absorption", "method": {"name": "r²SCAN+rVV10 by independent particles, moved to HSE06's gap, without excitons, local fields, phonons or spin–orbit coupling", "program": "dft", "known_error": "In our tests on 54 crystals with direct gaps over 1.2 eV, it missed the refractive index measured below the gap by 3% on average, while Abbe numbers were about a quarter too high, and absorption near the edge was often only half the measured."}, "notes": ["Local fields would lower the index and the absorption most for light polarised perpendicular to its chains.", "The remaining notes are on the crystal's structure and ground state.", "The gap in r²SCAN+rVV10 is typically 20 to 30% too narrow, by our tests."], "structure": {"cell": {"a": 5.027, "b": 7.706, "c": 17.409, "beta": 96.29}, "sites": [["N", "4e", 0.2258, 0.0898, 0.3026], ["H", "4e", 0.1167, 0.0566, 0.7192], ["H", "4e", 0.1197, 0.0459, 0.863], ["H", "4e", 0.2496, 0.1158, 0.0821], ["H", "4e", 0.4008, 0.7566, 0.3279], ["H", "4e", 0.4284, 0.7351, 0.185], ["Zn", "4e", 0.2095, 0.0791, 0.4191], ["C", "4e", 0.0388, 0.4834, 0.6744], ["C", "4e", 0.038, 0.4889, 0.7539], ["C", "4e", 0.2426, 0.1069, 0.144], ["C", "4e", 0.4234, 0.1756, 0.2732], ["C", "4e", 0.4382, 0.1866, 0.1945], ["O", "4e", 0.1698, 0.6222, 0.07], ["O", "4e", 0.2529, 0.6673, 0.9367], ["O", "4e", 0.43, 0.2729, 0.4572], ["S", "4e", 0.2697, 0.7593, 0.015]], "relaxed_in": "r²SCAN+rVV10", "starting_structure": "a measured one from the Crystallography Open Database"}, "values": {"refractive_index_at_long_wavelengths": 1.74, "electronic_permittivity": 3.04, "refractive_index_at_589_nm": 1.78, "refractive_index_at_589_nm_by_polarisation": {"along b": 1.68, "along a": 1.8, "perpendicular to the ab plane": 1.86}, "birefringence_at_long_wavelengths": 0.166, "birefringence_at_589_nm": 0.181, "abbe_number": 32, "onset_of_direct_absorption_at_1_per_μm_eV": 4.35, "onset_above_band_gap_eV": 0.3, "onset_of_direct_absorption_at_10_per_μm_eV": 5.37, "direct_absorption_at_589_nm_per_μm": 0, "efficiency_of_an_ideal_solar_cell_0.5_μm_thick_by_direct_absorption_percent": 0.0}, "ground_state": {"method": "r²SCAN+rVV10", "program": "dft", "energy_above_hull_meV_per_atom": 263, "magnetic_order": "none"}, "notes_on_the_results": {"notes": ["Every transition is moved up by 1.10 eV, which makes the least direct gap 4.32 eV, as in HSE06. The band gap in HSE06 is 4.06 eV, and without phonons nothing is absorbed between the two.", "The transition across r²SCAN+rVV10's least direct gap, at Γ, is forbidden or nearly so: its Kane energy 2|p|²/m is under 0.01 eV. The first transition at that point whose mean Kane energy is 1 eV or more lies 1.95 eV higher.", "Some polarisation reaches 1 per μm at 4.33 eV, and at 4.92 eV all of them do, a spread of 0.59 eV. The first polarisation lies perpendicular to the ab plane and the last along a, 88° apart. In between, the strongest absorption falls back to 1.6 per μm, at 4.72 eV.", "Up to 11 eV, the mean ε₂, smoothed by 0.1 eV, has peaks of 2.2 at 5.5 eV, 6.2 at 6.7 eV, 2.8 at 7.6 eV and 1.9 at 8.4 eV.", "The onsets share the error of HSE06's gap. In our tests on crystals other than halides to which it gave 4 to 6 eV, HSE06 missed 14 measured band gaps by 0.4 eV on average, nearly always too narrow, and 28 edges of absorption by as much, either way.", "The remaining notes are on the crystal's structure and ground state.", "Its volume ends 9% smaller and its cell's b ends 12% shorter than in the measured structure from which it began. The calculation leaves out thermal and zero-point expansion."]}, "run_times": {"this_property": ["HSE06 single point with band energies (64 atoms, 20 k-points, bands at 7 k-points): 52 s on 32 vCPUs (AMD EPYC).", "r²SCAN+rVV10 single point with independent-particle optics (64 atoms, 30 k-points, 291 bands, k·p interpolation between the k-points): 64 s on 16 vCPUs (Intel Xeon).", "r²SCAN+rVV10 single point with independent-particle optics (64 atoms, 30 k-points, 1 k-point for the optics, 91 empty bands): 38 s on 16 vCPUs (AMD EPYC).", "Together these used 55 vCPU-minutes."]}}